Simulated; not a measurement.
{"formula": "Ca12Zn6Ga", "space_group": "Im-3", "property": "orbital make-up of the electronic states", "method": {"name": "r²SCAN, with Löwdin's projections of the states", "program": "our DFT code", "known_error": "In our tests on 61 crystals, our DFT code and VASP agreed within 0.05 eV on a centre and 1 point on a share nine times in ten, but another choice of orbitals often changes a share by 10 to 60% of itself, and typically moves a centre by 0.1 eV, or by 0.3 for an early metal's d and 0.7 for a metal's p."}, "notes": ["Our DFT code projects the states on free atoms' orbitals, made orthogonal by Löwdin's method, and our own script averages over energy, so counts and shares are approximate.", "A shell's centre is the mean energy of the middle 80% of its filled states, over all its element's atoms, and its marks are the means around their 10% and 90% points. Its count includes its share of the bonds, so a formally empty shell has one too.", "In our tests against measurement (in arXiv:1505.05245 and arXiv:2007.11150), r²SCAN put the d states of Zn and Cd 1.6 to 3.2 eV too high.", "Energies are from the Fermi level, and states are counted down to −17 eV. A shell may have gaps between its marks, so its centre is a mean and needn't be a level. Weight in a distant band can pull a mark far out, and the centre too.", "Densities of states are of both spins, and are converged to about 5%, except beside narrow peaks and in dips. Those at the Fermi level are averaged over about 0.1 eV, so beside a steep edge they take in its tail.", "The rest of the states lies in shells that aren't named, such as most elements' outer s, or in no orbital, as between the atoms. Most metals' empty p shells aren't projected on, so their neighbours' counts and shares take in part of that weight.", "The empty d shell of Ca is projected on for the shares, and not for the counts.", "The d shell of Ca is wide enough to take in part of the neighbours' states, so its weight at the Fermi level can be too high."], "structure": {"cell": {"a": 10.405}, "sites": [["Ca", "24g", 0, 0.1831, 0.2889], ["Zn", "12e", 0.1215, 0, 0.5], ["Ga", "2a", 0, 0, 0]], "relaxed_in": "r²SCAN", "starting_structure": "a calculated one from the Alexandria database"}, "values": {"filled_shells": {"Zn 3d": {"electrons_per_atom": 10.0, "centre_eV": -7.32, "lower_mark_eV": -7.6, "upper_mark_eV": -7.1}, "Ga 4s": {"electrons_per_atom": 1.7, "centre_eV": -5.28, "lower_mark_eV": -5.8, "upper_mark_eV": -2.7}, "Ga 4p": {"electrons_per_atom": 3.9, "centre_eV": -0.87, "lower_mark_eV": -2.1, "upper_mark_eV": -0.2}}, "states_at_the_fermi_level_per_eV_per_atom": 0.47, "mean_states_per_eV_per_atom_in_ranges_from_the_fermi_level": {"−1.5 to 0 eV": 0.63, "−0.3 to 0 eV": 0.85, "0 to 0.3 eV": 0.67, "0 to 1.5 eV": 0.82}, "shares_at_the_fermi_level_percent": {"Ca 3d": 56, "Ga 4p": 8, "the rest": 36}, "states_at_the_fermi_level_per_eV_per_atom_of_its_element": {"Ca 3d": 0.42, "Zn 3d": 0.004, "Ga 4s": 0.007, "Ga 4p": 0.71}}, "ground_state": {"method": "r²SCAN", "program": "our DFT code", "energy_above_hull_meV_per_atom": 39, "magnetic_order": "none"}, "notes_on_the_results": {"notes": ["Within 1.5 eV of the Fermi level the density of states, per eV and atom and averaged over about 0.1 eV, is highest (1.35) at +1.45 eV. Within 1.5 eV of the Fermi level it is lowest (0.32) at the lower end of that range."]}, "run_times": {"this_property": ["Our DFT code, r²SCAN single point with density of states, 2 runs (19 atoms, 5×5×5 k-mesh, 9×9×9 k-mesh for the density of states): 43 to 55 s each on 16 vCPUs (Intel Xeon).", "Of these, the runs added for the analysis of the shells (methods run: r²SCAN) used 11 vCPU-minutes.", "Of these, the runs added for the analysis of the Fermi level (methods run: r²SCAN) used 15 vCPU-minutes.", "A calculation may also rest on runs that weren't added for it."]}}